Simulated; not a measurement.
{"formula": "CsMn4S8", "space_group": "R-3m", "property": "plasma frequency and Fermi velocity", "method": {"name": "r²SCAN+rVV10", "program": "The DFT code and BoltzTraP2 26.3.1", "known_error": "In our tests on 28 metals, its plasma frequencies missed the measured ones by 13% in the median and were mostly too high, most of all in the magnets Fe and FeSn, at 1.7 and 2.6 times the measured."}, "notes": ["BoltzTraP2 interpolated the bands from 196 irreducible k-points. The sums over the Fermi surface are at 300 K, without spin–orbit coupling. The plasma frequency is Drude's, unscreened. All electrons are taken to have one mean free path λ, which isn't calculated. Correlations that make electrons heavier are left out.", "These are the figures of the magnetic order that is given, and can change much with that order.", "The remaining notes are on the crystal's structure and ground state.", "Without a U, r²SCAN+rVV10 can turn an insulating sulfide or selenide with moments into a metal, as r²SCAN did GaV₄S₈ in our tests, though most such metals had no gap in HSE06 either.", "r²SCAN+rVV10 can give a metal moments that are too large, or that the real one lacks, and can choose the wrong order."], "caution": "The crystal's structure or ground state is in some doubt; see the notes after the results.", "values": {"plasma_frequency_eV": 1.43, "rms_fermi_velocity_1e5_m_per_s": 2.66, "resistivity_times_mean_free_path_1e-16_ohm_m2": 69.2, "lowest_plasma_frequency_eV": 0.3, "highest_plasma_frequency_eV": 1.74, "resistivity_times_mean_free_path_along_best_axis_1e-16_ohm_m2": 47.0, "resistivity_times_mean_free_path_along_worst_axis_1e-16_ohm_m2": null, "spin_polarisation_of_current_percent": -34}, "structure": {"cell": {"a": 6.755, "c": 25.547}, "sites": [["Cs", "3a", 0, 0, 0], ["Mn", "3b", 0, 0, 0.5], ["Mn", "9d", 0.5, 0, 0.5], ["S", "6c", 0, 0, 0.218], ["S", "18h", 0.1694, 0.8306, 0.5514]], "relaxed_in": "r²SCAN+rVV10", "starting_structure": "a calculated one from the Alexandria database"}, "ground_state": {"method": "r²SCAN+rVV10", "program": "dft", "energy_above_hull_meV_per_atom": 0, "magnetic_order": "ferrimagnetic", "kind_of_order_is_decided_in_this_method": false}, "notes_on_the_results": {"notes": ["The plasma frequency is 1.74 eV in the ab plane and 0.30 along c, with a root mean square of 1.43.", "The resistivity times λ is 47.0 × 10⁻¹⁶ Ω m² in the ab plane and 1300 along c, with a harmonic mean of 69.2. A product of over 999 isn't given as a value, since it is only rough, and the k-mesh's noise can make it far too low.", "The mean plasma frequency is 0.82 eV for the majority spin and 1.17 eV for the minority spin, which add in squares. In these sums the two spins have 0.08 and 0.20 states per eV and atom, with root-mean-square velocities of 2.81 and 2.60 × 10⁵ m/s. With one relaxation time, the current's spin polarisation is 34%, in favour of the minority spin.", "The remaining notes are on the crystal's structure and ground state.", "The magnetic order is undecided, since the lowest states are too close to rank with confidence."]}, "run_times": {"this_property": ["r²SCAN+rVV10 single point with band energies, 5 runs (13 atoms, 392 k-points, spin-polarised): from 26 s (bands at 32 k-points) to 83 s (bands at 320 k-points) on 16 vCPUs (Intel Xeon), summing to 4.3 min.", "BoltzTraP2, band interpolation and Boltzmann transport, 3 runs (13 atoms, 8 bands): from 2 s (196 irreducible k-points) to 3 s (80 irreducible k-points) on 4 vCPUs (AMD EPYC), summing to 8 s.", "Together these used 70 vCPU-minutes."]}}